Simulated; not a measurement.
{"formula": "BaY2ZnO5", "space_group": "Pnma", "property": "shifts of the vibrations at Γ with pressure", "method": {"name": "harmonic modes at Γ, from force constants by perturbation theory in r²SCAN, in cells with 2% less and more volume, with the shape and atoms relaxed", "program": "The DFT code, with our own scripts for the modes and their slopes", "known_error": "In our tests on 14 insulators without moments, half of 62 measured slopes, all under 10 cm⁻¹ per GPa, were met within 0.4, and nine in ten within 1.1."}, "notes": ["A Grüneisen parameter is −d ln ν/d ln V, and a slope is that times the frequency over the bulk modulus, both at zero pressure and 0 K.", "In our tests, two codes' Grüneisen parameters differed by up to 0.15 for lines above 170 cm⁻¹, and mostly by up to 0.4 for those from 90 to 150, and none under 90 was compared. For a line near 90 cm⁻¹ that pressure softens fast, they were −5.9 and −4.4.", "Polar modes are taken at their transverse frequencies.", "The remaining notes are on the crystal's structure and ground state.", "The gap in r²SCAN is typically 20 to 30% too narrow, by our tests."], "values": {"highest_mode_slope_cm-1_per_GPa": 5.8, "highest_mode_gruneisen_parameter": 1.33, "least_gruneisen_parameter_of_modes_from_50_cm-1": 0.84, "modes": [{"frequency_cm-1": 59, "symmetry": "B3g", "allowed_in": "Raman", "gruneisen_parameter": 3.1, "slope_cm-1_per_GPa": 1.3, "kinetic_energy_and_motion": "Y 34%, Ba 29%, O 25%"}, {"frequency_cm-1": 65, "symmetry": "Ag", "allowed_in": "Raman", "gruneisen_parameter": 3.1, "slope_cm-1_per_GPa": 1.5, "kinetic_energy_and_motion": "Ba 72%, Y 18%"}, {"frequency_cm-1": 67, "symmetry": "Au", "allowed_in": "neither Raman nor infrared", "gruneisen_parameter": 3.2, "slope_cm-1_per_GPa": 1.6, "kinetic_energy_and_motion": "Ba 42%, Y 33%"}, {"frequency_cm-1": 75, "symmetry": "B3u", "allowed_in": "infrared", "gruneisen_parameter": 3.3, "slope_cm-1_per_GPa": 1.8, "kinetic_energy_and_motion": "Ba 84%"}, {"frequency_cm-1": 77, "symmetry": "B2g", "allowed_in": "Raman", "gruneisen_parameter": 3.4, "slope_cm-1_per_GPa": 1.9, "kinetic_energy_and_motion": "Ba 94%"}, {"frequency_cm-1": 91, "symmetry": "Au", "allowed_in": "neither Raman nor infrared", "gruneisen_parameter": 3.0, "slope_cm-1_per_GPa": 2.0, "kinetic_energy_and_motion": "Ba 51%, Y 30%"}, {"frequency_cm-1": 92, "symmetry": "Ag", "allowed_in": "Raman", "gruneisen_parameter": 2.2, "slope_cm-1_per_GPa": 1.5, "kinetic_energy_and_motion": "Ba 80%, Zn 18%"}, {"frequency_cm-1": 96, "symmetry": "B3u", "allowed_in": "infrared", "gruneisen_parameter": 2.9, "slope_cm-1_per_GPa": 2.0, "kinetic_energy_and_motion": "Ba 62%, Y 29%"}, {"frequency_cm-1": 97, "symmetry": "B1u", "allowed_in": "infrared", "gruneisen_parameter": 2.5, "slope_cm-1_per_GPa": 1.8, "kinetic_energy_and_motion": "Ba 87%"}, {"frequency_cm-1": 98, "symmetry": "B1g", "allowed_in": "Raman", "gruneisen_parameter": 2.4, "slope_cm-1_per_GPa": 1.7, "kinetic_energy_and_motion": "Ba 87%"}, {"frequency_cm-1": 100, "symmetry": "B2u", "allowed_in": "infrared", "gruneisen_parameter": 2.8, "slope_cm-1_per_GPa": 2.0, "kinetic_energy_and_motion": "Ba 50%, O 36%"}, {"frequency_cm-1": 100, "symmetry": "B1u", "allowed_in": "infrared", "gruneisen_parameter": 2.7, "slope_cm-1_per_GPa": 2.0, "kinetic_energy_and_motion": "Ba 72%"}, {"frequency_cm-1": 107, "symmetry": "B1g", "allowed_in": "Raman", "gruneisen_parameter": 1.7, "slope_cm-1_per_GPa": 1.3, "kinetic_energy_and_motion": "Zn 46%, O 40%; shifts ZnO₅ groups"}, {"frequency_cm-1": 107, "symmetry": "B2g", "allowed_in": "Raman", "gruneisen_parameter": 2.5, "slope_cm-1_per_GPa": 1.9, "kinetic_energy_and_motion": "Ba 90%"}, {"frequency_cm-1": 115, "symmetry": "B3g", "allowed_in": "Raman", "gruneisen_parameter": 2.8, "slope_cm-1_per_GPa": 2.4, "kinetic_energy_and_motion": "Ba 54%, O 38%"}, {"frequency_cm-1": 117, "symmetry": "Au", "allowed_in": "neither Raman nor infrared", "gruneisen_parameter": 1.7, "slope_cm-1_per_GPa": 1.4, "kinetic_energy_and_motion": "O 73%, Zn 21%"}, {"frequency_cm-1": 118, "symmetry": "Ag", "allowed_in": "Raman", "gruneisen_parameter": 1.5, "slope_cm-1_per_GPa": 1.3, "kinetic_energy_and_motion": "Y 41%, Ba 25%, Zn 18%"}, {"frequency_cm-1": 123, "symmetry": "B2u", "allowed_in": "infrared", "gruneisen_parameter": 1.7, "slope_cm-1_per_GPa": 1.5, "kinetic_energy_and_motion": "O 68%, Ba 20%"}, {"frequency_cm-1": 124, "symmetry": "B1g", "allowed_in": "Raman", "gruneisen_parameter": 2.7, "slope_cm-1_per_GPa": 2.4, "kinetic_energy_and_motion": "O 50%, Y 36%"}, {"frequency_cm-1": 135, "symmetry": "B3u", "allowed_in": "infrared", "gruneisen_parameter": 1.0, "slope_cm-1_per_GPa": 1.0, "kinetic_energy_and_motion": "Y 57%, Zn 27%"}, {"frequency_cm-1": 138, "symmetry": "B3g", "allowed_in": "Raman", "gruneisen_parameter": 1.5, "slope_cm-1_per_GPa": 1.5, "kinetic_energy_and_motion": "O 65%"}, {"frequency_cm-1": 146, "symmetry": "B2g", "allowed_in": "Raman", "gruneisen_parameter": 1.8, "slope_cm-1_per_GPa": 1.9, "kinetic_energy_and_motion": "Zn 52%, Y 38%"}, {"frequency_cm-1": 148, "symmetry": "Ag", "allowed_in": "Raman", "gruneisen_parameter": 1.2, "slope_cm-1_per_GPa": 1.3, "kinetic_energy_and_motion": "Y 79%"}, {"frequency_cm-1": 165, "symmetry": "B2g", "allowed_in": "Raman", "gruneisen_parameter": 1.4, "slope_cm-1_per_GPa": 1.7, "kinetic_energy_and_motion": "Y 63%, Zn 29%"}, {"frequency_cm-1": 165, "symmetry": "B3u", "allowed_in": "infrared", "gruneisen_parameter": 2.0, "slope_cm-1_per_GPa": 2.5, "kinetic_energy_and_motion": "Zn 60%, Y 18%, Ba 17%"}, {"frequency_cm-1": 167, "symmetry": "B1u", "allowed_in": "infrared", "gruneisen_parameter": 1.4, "slope_cm-1_per_GPa": 1.7, "kinetic_energy_and_motion": "Zn 78%; shifts ZnO₅ groups"}, {"frequency_cm-1": 170, "symmetry": "Au", "allowed_in": "neither Raman nor infrared", "gruneisen_parameter": 2.35, "slope_cm-1_per_GPa": 2.9, "kinetic_energy_and_motion": "Y 50%, O 30%, Zn 18%"}, {"frequency_cm-1": 172, "symmetry": "B2g", "allowed_in": "Raman", "gruneisen_parameter": 1.61, "slope_cm-1_per_GPa": 2.0, "kinetic_energy_and_motion": "Y 73%"}, {"frequency_cm-1": 172, "symmetry": "B3g", "allowed_in": "Raman", "gruneisen_parameter": 2.44, "slope_cm-1_per_GPa": 3.1, "kinetic_energy_and_motion": "Zn 52%, O 38%"}, {"frequency_cm-1": 172, "symmetry": "Ag", "allowed_in": "Raman", "gruneisen_parameter": 1.42, "slope_cm-1_per_GPa": 1.8, "kinetic_energy_and_motion": "Y 58%, Zn 31%"}, {"frequency_cm-1": 175, "symmetry": "B1u", "allowed_in": "infrared", "gruneisen_parameter": 1.31, "slope_cm-1_per_GPa": 1.7, "kinetic_energy_and_motion": "Y 88%"}, {"frequency_cm-1": 176, "symmetry": "B2u", "allowed_in": "infrared", "gruneisen_parameter": 1.92, "slope_cm-1_per_GPa": 2.5, "kinetic_energy_and_motion": "Y 86%"}, {"frequency_cm-1": 177, "symmetry": "B2g", "allowed_in": "Raman", "gruneisen_parameter": 1.29, "slope_cm-1_per_GPa": 1.7, "kinetic_energy_and_motion": "Y 58%, Zn 28%"}, {"frequency_cm-1": 186, "symmetry": "B1g", "allowed_in": "Raman", "gruneisen_parameter": 1.52, "slope_cm-1_per_GPa": 2.1, "kinetic_energy_and_motion": "Y 63%, Zn 20%, O 17%"}, {"frequency_cm-1": 188, "symmetry": "B1u", "allowed_in": "infrared", "gruneisen_parameter": 1.57, "slope_cm-1_per_GPa": 2.1, "kinetic_energy_and_motion": "Y 82%"}, {"frequency_cm-1": 192, "symmetry": "B2u", "allowed_in": "infrared", "gruneisen_parameter": 2.05, "slope_cm-1_per_GPa": 2.9, "kinetic_energy_and_motion": "Zn 69%, Y 21%"}, {"frequency_cm-1": 196, "symmetry": "B1u", "allowed_in": "infrared", "gruneisen_parameter": 1.36, "slope_cm-1_per_GPa": 1.9, "kinetic_energy_and_motion": "Y 73%, Zn 19%"}, {"frequency_cm-1": 202, "symmetry": "B3g", "allowed_in": "Raman", "gruneisen_parameter": 2.56, "slope_cm-1_per_GPa": 3.8, "kinetic_energy_and_motion": "O 50%, Y 42%"}, {"frequency_cm-1": 203, "symmetry": "Ag", "allowed_in": "Raman", "gruneisen_parameter": 1.92, "slope_cm-1_per_GPa": 2.8, "kinetic_energy_and_motion": "Y 59%, Zn 29%"}, {"frequency_cm-1": 207, "symmetry": "B3u", "allowed_in": "infrared", "gruneisen_parameter": 1.55, "slope_cm-1_per_GPa": 2.3, "kinetic_energy_and_motion": "Y 58%, Zn 22%, O 18%"}, {"frequency_cm-1": 212, "symmetry": "B1g", "allowed_in": "Raman", "gruneisen_parameter": 1.6, "slope_cm-1_per_GPa": 2.5, "kinetic_energy_and_motion": "O 78%, Y 18%"}, {"frequency_cm-1": 215, "symmetry": "B3g", "allowed_in": "Raman", "gruneisen_parameter": 2.83, "slope_cm-1_per_GPa": 4.4, "kinetic_energy_and_motion": "Y 67%, O 26%"}, {"frequency_cm-1": 216, "symmetry": "Au", "allowed_in": "neither Raman nor infrared", "gruneisen_parameter": 2.87, "slope_cm-1_per_GPa": 4.5, "kinetic_energy_and_motion": "O 90%"}, {"frequency_cm-1": 219, "symmetry": "B2u", "allowed_in": "infrared", "gruneisen_parameter": 2.39, "slope_cm-1_per_GPa": 3.8, "kinetic_energy_and_motion": "O 92%"}, {"frequency_cm-1": 220, "symmetry": "Ag", "allowed_in": "Raman", "gruneisen_parameter": 1.25, "slope_cm-1_per_GPa": 2.0, "kinetic_energy_and_motion": "Y 57%, Zn 37%"}, {"frequency_cm-1": 224, "symmetry": "Au", "allowed_in": "neither Raman nor infrared", "gruneisen_parameter": 1.48, "slope_cm-1_per_GPa": 2.4, "kinetic_energy_and_motion": "O 53%, Y 25%, Zn 22%"}, {"frequency_cm-1": 226, "symmetry": "B3u", "allowed_in": "infrared", "gruneisen_parameter": 1.65, "slope_cm-1_per_GPa": 2.7, "kinetic_energy_and_motion": "Y 54%, O 26%, Zn 21%"}, {"frequency_cm-1": 230, "symmetry": "B2g", "allowed_in": "Raman", "gruneisen_parameter": 1.62, "slope_cm-1_per_GPa": 2.7, "kinetic_energy_and_motion": "Y 62%, Zn 19%, O 18%"}, {"frequency_cm-1": 260, "symmetry": "B2g", "allowed_in": "Raman", "gruneisen_parameter": 1.48, "slope_cm-1_per_GPa": 2.8, "kinetic_energy_and_motion": "O 35%, Y 32%, Zn 31%"}, {"frequency_cm-1": 268, "symmetry": "B1u", "allowed_in": "infrared", "gruneisen_parameter": 1.13, "slope_cm-1_per_GPa": 2.2, "kinetic_energy_and_motion": "O 79%; bends ZnO₅ groups"}, {"frequency_cm-1": 269, "symmetry": "Ag", "allowed_in": "Raman", "gruneisen_parameter": 1.23, "slope_cm-1_per_GPa": 2.4, "kinetic_energy_and_motion": "O 77%; bends ZnO₅ groups"}, {"frequency_cm-1": 270, "symmetry": "B2u", "allowed_in": "infrared", "gruneisen_parameter": 1.73, "slope_cm-1_per_GPa": 3.4, "kinetic_energy_and_motion": "O 95%; bends ZnO₅ groups"}, {"frequency_cm-1": 274, "symmetry": "B3u", "allowed_in": "infrared", "gruneisen_parameter": 1.53, "slope_cm-1_per_GPa": 3.0, "kinetic_energy_and_motion": "Y 64%, Zn 18%, O 17%"}, {"frequency_cm-1": 274, "symmetry": "B2u", "allowed_in": "infrared", "gruneisen_parameter": 2.19, "slope_cm-1_per_GPa": 4.4, "kinetic_energy_and_motion": "O 80%, Y 18%; stretches Y–O"}, {"frequency_cm-1": 276, "symmetry": "B2g", "allowed_in": "Raman", "gruneisen_parameter": 1.5, "slope_cm-1_per_GPa": 3.0, "kinetic_energy_and_motion": "O 47%, Y 44%"}, {"frequency_cm-1": 279, "symmetry": "B1g", "allowed_in": "Raman", "gruneisen_parameter": 1.61, "slope_cm-1_per_GPa": 3.3, "kinetic_energy_and_motion": "O 64%, Y 25%"}, {"frequency_cm-1": 281, "symmetry": "Au", "allowed_in": "neither Raman nor infrared", "gruneisen_parameter": 0.97, "slope_cm-1_per_GPa": 2.0, "kinetic_energy_and_motion": "O 49%, Y 36%"}, {"frequency_cm-1": 284, "symmetry": "Ag", "allowed_in": "Raman", "gruneisen_parameter": 1.13, "slope_cm-1_per_GPa": 2.3, "kinetic_energy_and_motion": "O 56%, Y 23%, Zn 21%"}, {"frequency_cm-1": 284, "symmetry": "B1u", "allowed_in": "infrared", "gruneisen_parameter": 1.45, "slope_cm-1_per_GPa": 3.0, "kinetic_energy_and_motion": "Zn 43%, O 36%, Y 22%"}, {"frequency_cm-1": 286, "symmetry": "B1g", "allowed_in": "Raman", "gruneisen_parameter": 1.95, "slope_cm-1_per_GPa": 4.1, "kinetic_energy_and_motion": "O 86%; stretches Y–O"}, {"frequency_cm-1": 287, "symmetry": "B3g", "allowed_in": "Raman", "gruneisen_parameter": 1.43, "slope_cm-1_per_GPa": 3.0, "kinetic_energy_and_motion": "O 79%, Y 20%; stretches Y–O"}, {"frequency_cm-1": 288, "symmetry": "B3u", "allowed_in": "infrared", "gruneisen_parameter": 1.38, "slope_cm-1_per_GPa": 2.9, "kinetic_energy_and_motion": "O 57%, Y 32%; stretches Y–O"}, {"frequency_cm-1": 291, "symmetry": "Ag", "allowed_in": "Raman", "gruneisen_parameter": 1.86, "slope_cm-1_per_GPa": 4.0, "kinetic_energy_and_motion": "O 53%, Y 43%; stretches Y–O"}, {"frequency_cm-1": 302, "symmetry": "Au", "allowed_in": "neither Raman nor infrared", "gruneisen_parameter": 2.19, "slope_cm-1_per_GPa": 4.8, "kinetic_energy_and_motion": "O 86%; stretches Y–O"}, {"frequency_cm-1": 304, "symmetry": "B3g", "allowed_in": "Raman", "gruneisen_parameter": 2.05, "slope_cm-1_per_GPa": 4.5, "kinetic_energy_and_motion": "O 85%; bends ZnO₅ groups"}, {"frequency_cm-1": 305, "symmetry": "B1u", "allowed_in": "infrared", "gruneisen_parameter": 1.81, "slope_cm-1_per_GPa": 4.0, "kinetic_energy_and_motion": "O 55%, Y 43%; stretches Y–O"}, {"frequency_cm-1": 321, "symmetry": "B1g", "allowed_in": "Raman", "gruneisen_parameter": 1.39, "slope_cm-1_per_GPa": 3.2, "kinetic_energy_and_motion": "O 63%, Y 33%"}, {"frequency_cm-1": 327, "symmetry": "B3u", "allowed_in": "infrared", "gruneisen_parameter": 2.0, "slope_cm-1_per_GPa": 4.8, "kinetic_energy_and_motion": "O 74%, Y 20%; stretches Y–O"}, {"frequency_cm-1": 338, "symmetry": "Au", "allowed_in": "neither Raman nor infrared", "gruneisen_parameter": 1.63, "slope_cm-1_per_GPa": 4.0, "kinetic_energy_and_motion": "O 100%; stretches Y–O"}, {"frequency_cm-1": 342, "symmetry": "B1g", "allowed_in": "Raman", "gruneisen_parameter": 2.29, "slope_cm-1_per_GPa": 5.7, "kinetic_energy_and_motion": "O 98%; stretches Y–O"}, {"frequency_cm-1": 343, "symmetry": "B2u", "allowed_in": "infrared", "gruneisen_parameter": 2.04, "slope_cm-1_per_GPa": 5.1, "kinetic_energy_and_motion": "O 90%; stretches Zn–O antisymmetrically"}, {"frequency_cm-1": 346, "symmetry": "B3u", "allowed_in": "infrared", "gruneisen_parameter": 1.29, "slope_cm-1_per_GPa": 3.2, "kinetic_energy_and_motion": "O 75%; stretches Y–O"}, {"frequency_cm-1": 346, "symmetry": "B3g", "allowed_in": "Raman", "gruneisen_parameter": 1.45, "slope_cm-1_per_GPa": 3.7, "kinetic_energy_and_motion": "O 96%; stretches Zn–O antisymmetrically"}, {"frequency_cm-1": 351, "symmetry": "Ag", "allowed_in": "Raman", "gruneisen_parameter": 1.89, "slope_cm-1_per_GPa": 4.8, "kinetic_energy_and_motion": "O 95%; stretches Y–O"}, {"frequency_cm-1": 353, "symmetry": "B1u", "allowed_in": "infrared", "gruneisen_parameter": 1.49, "slope_cm-1_per_GPa": 3.8, "kinetic_energy_and_motion": "O 95%; stretches Y–O"}, {"frequency_cm-1": 354, "symmetry": "B2g", "allowed_in": "Raman", "gruneisen_parameter": 0.93, "slope_cm-1_per_GPa": 2.4, "kinetic_energy_and_motion": "O 98%; bends ZnO₅ groups"}, {"frequency_cm-1": 376, "symmetry": "B2u", "allowed_in": "infrared", "gruneisen_parameter": 1.81, "slope_cm-1_per_GPa": 4.9, "kinetic_energy_and_motion": "O 100%; bends ZnO₅ groups"}, {"frequency_cm-1": 377, "symmetry": "Au", "allowed_in": "neither Raman nor infrared", "gruneisen_parameter": 2.19, "slope_cm-1_per_GPa": 6.0, "kinetic_energy_and_motion": "O 99%; stretches Y–O"}, {"frequency_cm-1": 382, "symmetry": "B1g", "allowed_in": "Raman", "gruneisen_parameter": 1.9, "slope_cm-1_per_GPa": 5.3, "kinetic_energy_and_motion": "O 99%; bends ZnO₅ groups"}, {"frequency_cm-1": 383, "symmetry": "B3g", "allowed_in": "Raman", "gruneisen_parameter": 1.55, "slope_cm-1_per_GPa": 4.3, "kinetic_energy_and_motion": "O 100%; bends ZnO₅ groups"}, {"frequency_cm-1": 392, "symmetry": "B3u", "allowed_in": "infrared", "gruneisen_parameter": 0.89, "slope_cm-1_per_GPa": 2.5, "kinetic_energy_and_motion": "O 97%; bends ZnO₅ groups"}, {"frequency_cm-1": 397, "symmetry": "B1u", "allowed_in": "infrared", "gruneisen_parameter": 1.53, "slope_cm-1_per_GPa": 4.4, "kinetic_energy_and_motion": "O 97%; stretches Y–O"}, {"frequency_cm-1": 412, "symmetry": "Ag", "allowed_in": "Raman", "gruneisen_parameter": 1.14, "slope_cm-1_per_GPa": 3.4, "kinetic_energy_and_motion": "O 98%; bends ZnO₅ groups"}, {"frequency_cm-1": 425, "symmetry": "Au", "allowed_in": "neither Raman nor infrared", "gruneisen_parameter": 1.92, "slope_cm-1_per_GPa": 5.9, "kinetic_energy_and_motion": "O 98%; stretches Zn–O antisymmetrically"}, {"frequency_cm-1": 427, "symmetry": "B2g", "allowed_in": "Raman", "gruneisen_parameter": 0.84, "slope_cm-1_per_GPa": 2.6, "kinetic_energy_and_motion": "O 92%; bends ZnO₅ groups"}, {"frequency_cm-1": 428, "symmetry": "B2u", "allowed_in": "infrared", "gruneisen_parameter": 1.82, "slope_cm-1_per_GPa": 5.7, "kinetic_energy_and_motion": "O 99%; stretches Y–O"}, {"frequency_cm-1": 448, "symmetry": "Ag", "allowed_in": "Raman", "gruneisen_parameter": 1.87, "slope_cm-1_per_GPa": 6.1, "kinetic_energy_and_motion": "O 96%; stretches Zn–O antisymmetrically"}, {"frequency_cm-1": 453, "symmetry": "B1u", "allowed_in": "infrared", "gruneisen_parameter": 1.72, "slope_cm-1_per_GPa": 5.7, "kinetic_energy_and_motion": "O 97%; stretches Y–O"}, {"frequency_cm-1": 454, "symmetry": "B2g", "allowed_in": "Raman", "gruneisen_parameter": 1.1, "slope_cm-1_per_GPa": 3.6, "kinetic_energy_and_motion": "O 95%; bends ZnO₅ groups"}, {"frequency_cm-1": 460, "symmetry": "B1g", "allowed_in": "Raman", "gruneisen_parameter": 1.5, "slope_cm-1_per_GPa": 5.0, "kinetic_energy_and_motion": "O 98%; stretches Zn–O antisymmetrically"}, {"frequency_cm-1": 467, "symmetry": "Ag", "allowed_in": "Raman", "gruneisen_parameter": 0.88, "slope_cm-1_per_GPa": 3.0, "kinetic_energy_and_motion": "O 95%; bends ZnO₅ groups"}, {"frequency_cm-1": 470, "symmetry": "B3g", "allowed_in": "Raman", "gruneisen_parameter": 1.6, "slope_cm-1_per_GPa": 5.5, "kinetic_energy_and_motion": "O 98%; stretches Zn–O antisymmetrically"}, {"frequency_cm-1": 482, "symmetry": "B3u", "allowed_in": "infrared", "gruneisen_parameter": 1.29, "slope_cm-1_per_GPa": 4.5, "kinetic_energy_and_motion": "O 98%; stretches Y–O"}, {"frequency_cm-1": 497, "symmetry": "B2g", "allowed_in": "Raman", "gruneisen_parameter": 1.71, "slope_cm-1_per_GPa": 6.2, "kinetic_energy_and_motion": "O 94%; stretches Zn–O antisymmetrically"}, {"frequency_cm-1": 505, "symmetry": "B1u", "allowed_in": "infrared", "gruneisen_parameter": 0.86, "slope_cm-1_per_GPa": 3.1, "kinetic_energy_and_motion": "O 94%; bends ZnO₅ groups"}, {"frequency_cm-1": 516, "symmetry": "Ag", "allowed_in": "Raman", "gruneisen_parameter": 1.56, "slope_cm-1_per_GPa": 5.8, "kinetic_energy_and_motion": "O 96%; stretches Zn–O antisymmetrically"}, {"frequency_cm-1": 539, "symmetry": "B2g", "allowed_in": "Raman", "gruneisen_parameter": 1.21, "slope_cm-1_per_GPa": 4.8, "kinetic_energy_and_motion": "O 90%; stretches Y–O"}, {"frequency_cm-1": 544, "symmetry": "B3u", "allowed_in": "infrared", "gruneisen_parameter": 1.49, "slope_cm-1_per_GPa": 5.9, "kinetic_energy_and_motion": "O 96%; stretches Zn–O"}, {"frequency_cm-1": 557, "symmetry": "B3u", "allowed_in": "infrared", "gruneisen_parameter": 1.26, "slope_cm-1_per_GPa": 5.1, "kinetic_energy_and_motion": "O 98%; bends ZnO₅ groups"}, {"frequency_cm-1": 570, "symmetry": "B2g", "allowed_in": "Raman", "gruneisen_parameter": 1.23, "slope_cm-1_per_GPa": 5.1, "kinetic_energy_and_motion": "O 98%; bends ZnO₅ groups"}, {"frequency_cm-1": 579, "symmetry": "B1u", "allowed_in": "infrared", "gruneisen_parameter": 1.39, "slope_cm-1_per_GPa": 5.8, "kinetic_energy_and_motion": "O 97%; stretches Zn–O"}, {"frequency_cm-1": 588, "symmetry": "B2g", "allowed_in": "Raman", "gruneisen_parameter": 1.36, "slope_cm-1_per_GPa": 5.8, "kinetic_energy_and_motion": "O 96%; stretches Zn–O"}, {"frequency_cm-1": 589, "symmetry": "B1u", "allowed_in": "infrared", "gruneisen_parameter": 1.39, "slope_cm-1_per_GPa": 6.0, "kinetic_energy_and_motion": "O 94%; stretches Zn–O"}, {"frequency_cm-1": 598, "symmetry": "B3u", "allowed_in": "infrared", "gruneisen_parameter": 1.27, "slope_cm-1_per_GPa": 5.5, "kinetic_energy_and_motion": "O 99%; stretches Zn–O"}, {"frequency_cm-1": 602, "symmetry": "Ag", "allowed_in": "Raman", "gruneisen_parameter": 1.33, "slope_cm-1_per_GPa": 5.8, "kinetic_energy_and_motion": "O 99%; stretches Zn–O symmetrically"}], "bulk_modulus_GPa": 137, "percent_change_of_axes_for_1_percent_of_volume": {"a": 0.31, "b": 0.29, "c": 0.4}}, "structure": {"cell": {"a": 12.328, "b": 5.71, "c": 7.073}, "sites": [["Ba", "4c", 0.1004, 0.25, 0.0769], ["Y", "4c", 0.2079, 0.25, 0.6198], ["Y", "4c", 0.4255, 0.25, 0.8994], ["Zn", "4c", 0.3497, 0.25, 0.3087], ["O", "4c", 0.3993, 0.25, 0.5738], ["O", "8d", 0.0657, 0.5029, 0.6659], ["O", "8d", 0.2249, 0.4984, 0.358]], "relaxed_in": "r²SCAN", "starting_structure": "a measured one from the Crystallography Open Database"}, "ground_state": {"method": "r²SCAN", "program": "dft", "energy_above_hull_meV_per_atom": 1, "magnetic_order": "none"}, "notes_on_the_results": {"notes": ["A separate calculation of its harmonic spectrum, by frozen waves, found no imaginary mode at its own wavevectors."]}, "run_times": {"this_property": ["r²SCAN relaxation in a fixed cell, 6 runs (36 atoms, 80 k-points): from 25 s (2 steps) to 59 s (5 steps) on 16 vCPUs (AMD EPYC), summing to 3.7 min.", "r²SCAN DFPT Γ-point phonons with their ground state, 3 runs (36 atoms, 24 k-points): 92 s to 1.8 min each on 16 vCPUs (AMD EPYC), summing to 4.8 min.", "Together these used 2.3 vCPU-hours."]}}